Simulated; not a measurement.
{"formula": "CuMg2InS4", "space_group": "I-42m", "property": "point defect", "of": {"defect": "Sn on In's site"}, "method": {"name": "HSE06 supercell at one k-point, with the atoms held where r²SCAN left them after a search in PBEsol, and corrected for its size", "program": "VASP 6.6.1, with our DFT code for the band gap and the permittivities, and pydefect 0.10.1 for the correction"}, "notes": ["Charges from +1 to −1 were calculated, in a supercell of 48 atoms whose images lie 10.5 Å apart. There, at one mean-value k-point, away from Γ, VASP relaxed nine defect structures with PBEsol, and then, with r²SCAN, the best at each charge that the defect held. A relaxation stops, often at its first step in the second functional, once it is predicted to gain under 4 meV more in the first or 8 meV in the second, and that gain is counted. One that runs out of steps may have up to 50 meV left. The size correction (after Kumagai and Oba) uses a static permittivity of 7.9 to 8.0 by axis.", "Only the nearest neighbours are listed, so longer bonds may be left out.", "The remaining notes are on the crystal's structure and ground state.", "r²SCAN puts Cu's and Ag's filled d levels too high, so such a compound's gap is typically 0.6 to 1.1 eV too narrow, and can close."], "caution": "Some of these results are doubtful; see the notes after them.", "structure": {"cell": {"a": 5.609, "c": 11.159}, "sites": [["Cu", "2a", 0, 0, 0], ["Mg", "4d", 0, 0.5, 0.25], ["In", "2b", 0, 0, 0.5], ["S", "8i", 0.2385, 0.2385, 0.1223]], "relaxed_in": "r²SCAN", "starting_structure": "a calculated one, made by putting other elements into a structure from the Materials Project or the Crystallography Open Database and relaxing it with the learned potential PET-OMat"}, "values": {"host_band_gap_eV": 2.4, "stable_charges": [1, 0, -1], "transition_levels": [{"charges": "+1/0", "above_valence_band_eV": 1.75, "below_conduction_band_eV": 0.66}, {"charges": "0/-1", "above_valence_band_eV": 2.03, "below_conduction_band_eV": 0.37}]}, "ground_state": {"method": "r²SCAN", "program": "our DFT code", "energy_above_hull_meV_per_atom": 28, "magnetic_order": "none"}, "notes_on_the_results": {"notes": ["VASP then ran HSE06 on three of the defect's structures and on the perfect cell, with the atoms held. Those are the states that were stable in r²SCAN or might become so, and the hybrid hasn't tested any other charge. The valence-band top is the perfect cell's highest level, moved by r²SCAN's step from its k-point to the true top, and the gap of 2.4 eV is HSE06's by our DFT code.", "As the Fermi level rises through the gap, the defect's charge goes from +1 to 0, then −1. (+1/0) lies 1.75 eV above the valence-band top and 0.66 eV below the conduction-band bottom. (0/−1) lies 2.03 eV above the valence-band top and 0.37 eV below the conduction-band bottom.", "Counting from the valence-band top, the study from r²SCAN's energies, in the same gap, has (+1/0) at 1.65 eV; (0/−1) at 2.05 eV.", "At a charge of +1, it has 4 S at 2.44 Å, where In had 4 S at 2.48 Å. At a charge of 0, with one unpaired electron and 88% of the atoms' spin on one Sn and four S, it has 4 S at 2.61 Å, where In had 4 S at 2.48 Å. At a charge of −1, it has 4 S at 2.75 to 2.78 Å, where In had 4 S at 2.48 Å.", "HSE06 often makes so wide a gap too narrow, by a few tenths of an eV or, in the widest, by over 2 eV, so levels may lie further from one edge or both than is given, and one just inside the true gap may be missed."], "on_the_method": {"known_error": "Twenty donors' levels were 0.13 eV from measured ones on average, but the eight deeper than 0.1 eV were 0.3 off and the worst 1.2."}}, "run_times": {"this_property": ["Our DFT code, r²SCAN single point (8 atoms, 75 k-points): 8 s on 4 vCPUs (AMD EPYC).", "Our DFT code, HSE06 single point (8 atoms, 75 k-points): 22 s on 16 vCPUs (AMD EPYC).", "Our DFT code, r²SCAN single point with band energies (8 atoms, 5×5×5 k-mesh, bands at 4 k-points): 8 s on 4 vCPUs (AMD EPYC).", "Our DFT code, r²SCAN DFPT Γ-point phonons, permittivity and Born charges with their ground state (8 atoms, 5×5×5 k-mesh, further k-points of its own for the field's response): 29 s on 16 vCPUs (AMD EPYC).", "pydefect, finite-size charge corrections, 15 runs: 2 to 3 s each on 4 vCPUs, summing to 36 s.", "Its runs, timed or not, include those on the perfect crystal, and the semilocal search for the defect's structures."]}}